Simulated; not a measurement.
{"formula": "FeNb4S8", "space_group": "P6_3/mmc", "property": "relaxed structure and formation energy", "method": {"name": "r²SCAN", "program": "dft", "known_error": "On magnetic metals in our tests, it missed measured formation enthalpies by 0.08 eV per atom and volumes by 2% on average. Its competing phases and elements may have used any of our builds. Put on one zero, their energies agreed within 0.13 meV per atom in nine of ten, but about one magnetic run in fifty ended in another state."}, "notes": ["A learned potential took the relaxation's first steps, and DFT finished it. No distortion of lower symmetry was looked for, except any that an order of spins or orbitals brings, so the crystal may be unstable against one.", "The hull is built from a list of measured and predicted phases of these elements, in the same method. Most of those were relaxed by a learned potential and then loosely by DFT, which in a few left the potential's cell as it was.", "In our tests the cohesive energies of 22 transition metals missed by 0.4 eV per atom on average, and a compound carries its elements' errors in proportion.", "The states at the Fermi level are averaged over about 0.1 eV.", "A label such as Nb1 counts that element's sites, in the structure's order.", "The formation energy is relative to ferromagnetic bcc Fe, bcc Nb and orthorhombic S₈.", "Without a U, r²SCAN can turn an insulating sulfide or selenide with moments into a metal, as r²SCAN did GaV₄S₈ in our tests, though most such metals had no gap in HSE06 either.", "r²SCAN can give a metal moments that are too large, or that the real one lacks, and can choose the wrong order."], "caution": "Some of these results are doubtful; see the notes after them.", "structure": {"cell": {"a": 6.707, "c": 12.121}, "sites": [["Fe", "2a", 0, 0, 0], ["Nb", "2b", 0, 0, 0.25], ["Nb", "6h", 0.4946, 0.9892, 0.25], ["S", "4f", "1/3", "2/3", 0.1196], ["S", "12k", 0.1676, 0.3352, 0.6221]], "relaxed_in": "r²SCAN", "before_relaxation": {"source": "a calculated one from the Materials Project", "space_group": "P6_3/mmc", "cell": {"a": 6.73, "c": 12.115}, "sites": [["Fe", "2a", 0, 0, 0], ["Nb", "2b", 0, 0, 0.25], ["Nb", "6h", 0.493, 0.986, 0.25], ["S", "4f", "1/3", "2/3", 0.1177], ["S", "12k", 0.1679, 0.3358, 0.6215]]}}, "values": {"formation_energy_eV_per_atom": -1.212, "energy_above_hull_meV_per_atom": 0, "cohesive_energy_eV_per_atom": 5.37, "band_gap_eV": 0.0, "states_at_fermi_level_per_eV_per_atom": 0.35, "unenhanced_sommerfeld_coefficient_mJ_per_K2_per_mol_of_atoms": 0.82, "density_g_per_cm3": 4.81, "volume_Å3_per_atom": 18.16, "magnetic_order": "antiferromagnetic", "kind_of_order_is_decided_in_this_method": true, "net_moment_μB_per_formula_unit": 0.0, "dimensions_of_bonding": 3, "is_polar": false, "nearest_neighbours_Å": {"Fe–S": 2.45, "Nb–S": 2.45}, "neighbours": {"Fe": "6 S at 2.45 Å and 2 Nb at 3.03 Å [FeS₆ octahedron]", "Nb1": "6 S at 2.49 Å, 2 Fe at 3.03 Å and 6 Nb at 3.35 Å [NbS₆ trigonal prism]", "Nb2": "6 S (2 at 2.45 and 4 at 2.50 Å) and 6 Nb (2 at 3.24, 2 at 3.35 and 2 at 3.46 Å) [NbS₆ trigonal prism]", "S1": "3 Nb at 2.45 Å", "S2": "1 Fe at 2.45 Å and 3 Nb (1 at 2.49 and 2 at 2.50 Å)"}, "lowest_mixture_of_other_formulas": [{"formula": "FeNb3S6", "space_group": "P6_322", "share_of_atoms": 0.769, "formation_energy_eV_per_atom": -1.202, "structure_is_from": "the Materials Project"}, {"formula": "NbS2", "space_group": "R3m", "share_of_atoms": 0.231, "formation_energy_eV_per_atom": -1.213, "structure_is_from": "the Materials Project"}], "energy_above_that_mixture_meV_per_atom": -8}, "notes_on_the_results": {"notes": ["Through its 6 S, Fe shares faces with 2 Nb, and corners with 12 Nb. Through its 6 S, Nb1 shares faces with 2 Fe, and edges with 6 Nb. Through its 6 S, Nb2 shares edges with 6 Nb, and corners with 4 Fe.", "Learned potentials relaxed some other structures of this formula and put them higher, and DFT didn't calculate them, so one may still be lower. The nearest is in space group C2/m, and is estimated to lie about 30 meV per atom higher.", "The relaxed crystal is itself among the listed phases, one from the Materials Project, and the Materials Project or the COD lists a sample in its space group."]}, "run_times": {"relaxation_and_ground_state": ["r²SCAN single point (26 atoms, 32 k-points, spin-polarised): 42 s on 4 vCPUs (AMD EPYC).", "r²SCAN relaxation, 6 runs: from 15 s (26 atoms, 108 k-points, 7 steps) to 2.5 min (104 atoms, 24 k-points, spin-polarised, 4 steps) on 16 vCPUs (AMD EPYC), summing to 6.5 min.", "r²SCAN single point (26 atoms, 144 k-points, light settings): 12 s on 4 vCPUs (AMD EPYC).", "r²SCAN single point, 17 runs (spin-polarised): from 9 s (26 atoms, 75 k-points, light settings) to 6.7 min (104 atoms, 64 k-points) on 16 vCPUs (AMD EPYC), summing to 21 min.", "r²SCAN single point with band energies (52 atoms, 128 k-points, bands at 68 k-points, spin-polarised): 3.6 min on 16 vCPUs (AMD EPYC).", "Together these used 8.4 vCPU-hours."]}}